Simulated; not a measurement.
{"formula": "NH4NaSO4·2H2O", "space_group": "P2_12_12_1", "property": "piezoelectric response", "method": {"name": "r²SCAN+rVV10, from the Berry phases and stresses of strained cells, the Born charges and the vibrations at Γ, at 0 K, with the response to a field in r²SCAN", "program": "dft", "known_error": "In our tests of r²SCAN on three crystals like wurtzite, d₃₃ was 2 to 20% from the measured one, and a soft crystal's coefficients, or those whose electrons' and atoms' parts largely cancel, can be much further off."}, "notes": ["The H nuclei's zero-point motion is left out, and can change the response greatly where a hydrogen bond is short or a group of atoms turns easily.", "The coefficients are the independent ones of one domain, in Voigt's notation, with x along a and y in the plane of a and b. e is for a held strain, and d for a free crystal. Both change sign in the inverted crystal.", "The remaining notes are on the crystal's structure and ground state.", "The gap in r²SCAN+rVV10 is typically 20 to 30% too narrow, by our tests."], "caution": "Some of these results are doubtful; see the notes after them.", "values": {"largest_longitudinal_e_C_per_m2": 0.0, "largest_longitudinal_d_pC_per_N": 0.3, "largest_shear_d_pC_per_N": null, "size_of_hydrostatic_d_pC_per_N": 0.0, "largest_longitudinal_g_mV_m_per_N": null, "largest_thickness_coupling_k2_percent": 0.0, "largest_shear_thickness_coupling_k2_percent": 0.0, "largest_clamped_film_e31f_C_per_m2": 0.03, "largest_harvesting_figure_GPa": 0.02, "e_C_per_m2": {"e14": -0.01, "e25": 0.03, "e36": -0.01}, "d_pC_per_N": null, "elastic_constants_GPa": {"C11": 34.7, "C12": 21.5, "C13": 17.2, "C22": 48.4, "C23": 17.9, "C33": 55.6, "C44": 9.5, "C55": 7.1, "C66": 9.5}}, "structure": {"cell": {"a": 6.193, "b": 8.011, "c": 12.637}, "sites": [["Na", "4a", 0.0813, 0.2315, 0.4873], ["N", "4a", 0.1362, 0.1451, 0.1568], ["H", "4a", -0.0011, 0.7203, 0.3418], ["H", "4a", 0.1267, 0.6001, 0.824], ["H", "4a", 0.1385, 0.077, 0.0876], ["H", "4a", 0.1407, 0.0665, 0.2215], ["H", "4a", 0.1601, 0.4724, 0.9133], ["H", "4a", 0.2066, 0.7675, 0.1981], ["H", "4a", 0.2324, 0.4066, 0.6527], ["H", "4a", 0.2339, 0.7746, 0.6578], ["S", "4a", 0.1235, 0.1071, 0.884], ["O", "4a", 0.0731, 0.5828, 0.6828], ["O", "4a", 0.1088, 0.2668, 0.9403], ["O", "4a", 0.1406, 0.9677, 0.9607], ["O", "4a", 0.1718, 0.592, 0.8977], ["O", "4a", 0.1833, 0.8939, 0.3133], ["O", "4a", 0.1955, 0.6985, 0.1347]], "relaxed_in": "r²SCAN+rVV10", "starting_structure": "a calculated one from the Materials Project"}, "ground_state": {"method": "r²SCAN+rVV10", "program": "dft", "energy_above_hull_meV_per_atom": 1, "magnetic_order": "none"}, "notes_on_the_results": {"notes": ["Strain coefficients, for a free crystal, as calculated but too unsure to count: d₁₄ = −1.5, d₂₅ = 4.1 and d₃₆ = −0.9 pC/N.", "The longitudinal e is largest in size along (x, y, z) = (0.58, 0.58, 0.58), at 0.00 C/m². Of that, +0.04 comes from the electrons with the atoms held, and −0.04 from the atoms' shifts.", "A plate's most nearly longitudinal thickness vibration has a coupling k² of under 0.1%, however the plate is cut. A shear thickness vibration's k² is under 0.1% in any cut.", "In a film that its substrate holds in the plane, the transverse coefficient e₃₁,f, which is the charge on its faces for a stretch in the plane, is up to 0.03 C/m² in size, with the film's normal along b. The harvesting figure e₃₁,f²/ε is under 0.1 GPa.", "The strain coefficients d are too unsure to count one by one, since together they would change by more than a quarter with C₁₁, C₂₂, … C₆₆ each 1 GPa stiffer and the vibrations stiffer by their likely error. Most of that change comes from the vibrations, the lowest of which is at 35 cm⁻¹. So stiffened, a plate's largest voltage coefficient g would be 13.2 mV m/N and the largest shear coefficient would be 2.6 pC/N. The largest longitudinal d is less sensitive, and is 0.3 pC/N in size, with the field along (x, y, z) = (0.58, 0.58, 0.58). The crystal isn't polar, so an equal pressure on all sides gives no polarisation.", "No total e here reaches 0.1 C/m², and two programs' values can differ by 0.02 C/m², so e and the figures that follow from it are rough.", "Those oversensitive figures came out as follows: a plate's largest g 7.5 mV m/N and the largest shear coefficient 4.1 pC/N.", "The lowest vibration at Γ, at 35 cm⁻¹, is too near zero to tell whether the crystal would distort."]}, "run_times": {"this_property": ["r²SCAN+rVV10 finite-difference Γ-point phonons with their ground state (68 atoms, 18 k-points): 19 min on 16 vCPUs (Intel Xeon).", "r²SCAN DFPT permittivity and Born charges with their ground state (68 atoms, 18 k-points, further k-points of its own for the field's response): 41 s on 16 vCPUs (Intel Xeon).", "r²SCAN+rVV10 single point with Berry-phase polarisation, 7 runs (68 atoms, 24 k-points): 16 to 33 s each on 16 vCPUs (Intel Xeon), summing to 2.6 min.", "Together these used 5.9 vCPU-hours."]}}